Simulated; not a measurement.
{"formula": "NaAcNbN3", "space_group": "C2/c", "property": "relaxed structure and formation energy", "method": {"name": "r²SCAN", "program": "dft", "known_error": "On compounds other than oxides and halides in our tests, it missed measured formation enthalpies by 0.06 eV per atom and volumes by 1.6% on average."}, "notes": ["A learned potential took the relaxation's first steps, and DFT finished it. No distortion of lower symmetry was looked for, except any that an order of spins or orbitals brings, so the crystal may be unstable against one.", "The values with spin–orbit coupling rest on a further run, with no atom moved. All the others leave it out.", "The hull is built from a list of measured and predicted phases of these elements, in the same method. Most of those were relaxed by a learned potential and then loosely by DFT, which in a few left the potential's cell as it was.", "In our tests the cohesive energies of 22 transition metals missed by 0.4 eV per atom on average, and a compound carries its elements' errors in proportion.", "A label such as N1 counts that element's sites, in the structure's order.", "The formation energy is relative to bcc Na, fcc Ac, bcc Nb and N₂ molecules.", "Our list of phases has no other structure of this formula, so none was compared.", "Actinium has no stable isotope, so this crystal is radioactive.", "The gap in r²SCAN is typically 20 to 30% too narrow, by our tests."], "values": {"formation_energy_eV_per_atom": -1.145, "energy_above_hull_meV_per_atom": 7, "cohesive_energy_eV_per_atom": 5.38, "band_gap_eV": 1.19, "gap_is_direct": false, "least_direct_gap_eV": 1.34, "density_g_per_cm3": 7.06, "volume_Å3_per_atom": 15.08, "magnetic_order": "none", "formation_energy_with_spin_orbit_eV_per_atom": -1.142, "band_gap_with_spin_orbit_eV": 1.21, "least_direct_gap_with_spin_orbit_eV": 1.32, "dimensions_of_bonding": 3, "is_polar": false, "nearest_neighbours_Å": {"Nb–N": 1.98, "Na–N": 2.35, "Ac–N": 2.76}, "neighbours": {"Na": "5 N (2 at 2.35, 1 at 2.40 and 2 at 2.44 Å) [NaN₅ trigonal bipyramid]", "Ac": "8 N at 2.76 to 2.93 Å, 5 Na (2 at 3.47, 1 at 3.55 and 2 at 3.61 Å), 5 Nb (1 at 3.48, 2 at 3.65 and 2 at 3.67 Å) and 2 Ac at 3.56 Å [distorted AcN₈ cube]", "Nb": "5 N (2 at 1.98, 1 at 2.00 and 2 at 2.13 Å), 2 Nb at 3.03 Å, 4 Na (2 at 3.17 and 2 at 3.57 Å) and 5 Ac (1 at 3.48, 2 at 3.65 and 2 at 3.67 Å) [distorted NbN₅ trigonal bipyramid]", "N1": "1 Nb at 2.00 Å, 1 Na at 2.40 Å and 4 Ac (2 at 2.84 and 2 at 2.90 Å)", "N2": "2 Nb at 1.98 and 2.13 Å (95° apart), 2 Na at 2.35 and 2.44 Å and 2 Ac at 2.76 and 2.93 Å"}, "shortest_distances_of_other_pairs_Å": {"Na–Na": 3.19}, "lowest_mixture_of_other_formulas": [{"formula": "Ac3Nb2N6", "space_group": "I4/mmm", "share_of_atoms": 0.611, "formation_energy_eV_per_atom": -1.492, "structure_is_by_analogy": true}, {"formula": "Na5Nb2N5", "space_group": "C2/m", "share_of_atoms": 0.333, "formation_energy_eV_per_atom": -0.701, "structure_is_by_analogy": true}, {"formula": "NaN2", "space_group": "P4/mmm", "share_of_atoms": 0.042, "formation_energy_eV_per_atom": -0.142, "structure_is_from": "OQMD"}, {"formula": "Na", "share_of_atoms": 0.014}], "energy_above_that_mixture_meV_per_atom": 7}, "structure": {"cell": {"a": 5.778, "b": 11.418, "c": 5.626, "beta": 102.73}, "sites": [["Na", "4e", 0, 0.0663, 0.25], ["Ac", "4e", 0, 0.7556, 0.25], ["Nb", "4e", 0, 0.4511, 0.25], ["N", "4e", 0, 0.2763, 0.25], ["N", "8f", 0.209, 0.4435, 0.9819]], "relaxed_in": "r²SCAN", "before_relaxation": {"source": "a calculated one from the Alexandria database", "space_group": "C2/c", "cell": {"a": 5.808, "b": 11.519, "c": 5.661, "beta": 102.92}, "sites": [["Na", "4e", 0, 0.0665, 0.25], ["Ac", "4e", 0, 0.7542, 0.25], ["Nb", "4e", 0, 0.4513, 0.25], ["N", "4e", 0, 0.2757, 0.25], ["N", "8f", 0.2095, 0.4414, 0.9817]]}}, "notes_on_the_results": {"notes": ["Through its 5 N, Na shares edges with 2 Na, 5 Ac and 2 Nb, and corners with 2 Ac and 5 Nb. Through its 8 N, Ac shares faces with 2 Ac, edges with 5 Na, 2 Ac and 5 Nb, and corners with 2 Na, 4 Ac and 2 Nb. Through its 5 N, Nb shares edges with 2 Na, 5 Ac and 2 Nb, and corners with 5 Na and 2 Ac.", "No moments survive from a start with parallel spins.", "The band gap is indirect, from Γ to the zone-boundary point k = (0, 1, 0). The least direct gap lies at the zone-boundary point k = (0, 1, 0). Here k is in the reciprocal axes of the conventional cell."]}, "run_times": {"relaxation_and_ground_state": ["The learned potential PET-MAD, first guess at the structure, which DFT may not use (12 atoms): 16 s on 4 vCPUs (AMD EPYC).", "r²SCAN single point, 3 runs (12 atoms): from 15 s (36 k-points) to 72 s (240 k-points) on 4 vCPUs (Intel Xeon), summing to 2.5 min.", "r²SCAN relaxation (12 atoms, 60 k-points, 9 steps): 3.2 min on 4 vCPUs (Intel Xeon).", "r²SCAN single point with band energies (12 atoms, 60 k-points, bands at 94 k-points): 11 s on 16 vCPUs (Intel Xeon).", "r²SCAN single point with band energies (12 atoms, 60 k-points, bands at 11 k-points): 21 s on 4 vCPUs (Intel Xeon).", "r²SCAN+SOC single point with band energies (12 atoms, 36 k-points, bands at 11 k-points): 35 s on 16 vCPUs (Intel Xeon).", "Together these used 37 vCPU-minutes."]}}